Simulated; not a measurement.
{"material": "amorphous SiO₂/largely crystalline HfO₂ with an oxide layer of 50% In and 50% Na", "family": "dipole layers between amorphous silica and largely crystalline hafnia", "design": {"dopant": "Na", "codopant": "In", "share": 50}, "added_cations_1e14_per_cm2": {"In": 3.63, "Na": 3.63}, "method": "Learned potentials made this structure. NEP89 quenched the two films, and PET-MAD relaxed them, and then, with every mass set to 25 u, melted the middle of the stack at 5000 K, held it at 3200 K for 4.5 ps, cooled it to 1400 K in 9 ps and then to 100 K, and relaxed it. r²SCAN at 500 eV (PAW, Γ point, dipole correction) then relaxed it for up to 12 steps, towards 0.12 eV/Å. Atoms tagged 0 stayed where the potentials put them, and those tagged 2 moved as one body. The undoped stacks' and crystalline oxides' values were calculated beforehand in the DFT code, with the same PAW files. A threshold shift is the vacuum step of a blank, which is the same stack with a layer of HfO₂, less this stack's.", "check_against_measurements": "This method missed its check: for six elements, differences between mean shifts were 0.32 V off, where 0.25 was allowed and predicting no change gives 0.44. That supports a large change's direction, and not its size. The other quantities are unchecked. No measured shift was compared for In. No measured shift was compared for Na.", "limits": "There is no silicon channel, gate metal or fixed charge, and the layer was put at the interface by hand. The potentials have no explicit long-range electrostatics. PET-MAD's energies favour large dipoles more than r²SCAN's do, so it probably exaggerates differences between layers. The slab's free faces can set its gap. The melt's height is fixed by an assumed volume for each oxide, which the added thickness mostly repeats.", "note": "This is one small glass. Its step scatters from glass to glass by 0.6 to 1.2 V, depending on the layer, so only the mean of many is a prediction. A state's shares are as the DFT code divides it among the atoms, and another division would give other shares.", "zero_of_the_shifts": "The blank only adds HfO₂ to HfO₂, which should shift nothing, yet its vacuum step lies 0.26 ± 0.05 V from that of the stack with no layer, for an unknown cause. So the zero of these shifts is unsure by about that much, and those from the blank were mostly more negative than the measured ones.", "threshold_shift_of_all_cells_V": {"mean": -0.918, "standard_error": 0.085, "cells": 128, "mean_from_the_stack_with_no_layer": -0.653}, "r2SCAN": {"vacuum_step_hafnia_less_silica_eV": -0.046, "slab_gap_eV": 2.213, "highest_filled_state_shares": {"Si": 0.02, "O": 0.95, "Hf": 0.0, "In": 0.0, "Na": 0.02}, "lowest_empty_state_shares": {"Si": 0.05, "O": 0.52, "Hf": 0.04, "In": 0.35, "Na": 0.04}, "threshold_shift_V": -2.036, "largest_force_left_eV_per_angstrom": 0.109, "dopants": {"In": {"effective_coordination_number": 3.92, "oxygen_bond_angstrom": 2.097, "share_of_its_oxygens_on_Si": 0.58, "share_of_its_oxygens_on_Hf": 0.42}, "Na": {"effective_coordination_number": 3.92, "oxygen_bond_angstrom": 2.359, "share_of_its_oxygens_on_Si": 0.67, "share_of_its_oxygens_on_Hf": 0.47}}, "Si_O_Si_bridges": 43, "oxygens_on_one_Si": 10, "O_O_bonds": 0}, "structure_from_the_learned_potentials": {"cell_angstrom": [10.5, 10.5, 28.0], "elements": "Si Si Si O O Si O Si O O O O O Si O Si O Si O O O Si O O Si O O O O O Si Si Si O Si Si O Si O O O O Si O Si O O O O O Si Si O O O Si Si O O O Si O O Si O O O O O O O O Hf O O O Hf O O O O O O O O O O O Hf Hf O O O O Hf O Hf Hf Hf Hf Hf O O O O Hf O Hf O Hf Hf O O O O Hf O O Hf O Hf Hf Hf O O Hf Hf O Hf Hf O O O O Hf O O O O O O O O O In In O O In Na Na Na Na O O In O O O O", "tags": "1000001001111010101000100000111111001100000110100011111111101111011010001222122122122221111112211121212112121222112111222112211122122121112212211111111111111111", "positions_angstrom": [[4.851, 6.508, 11.676], [4.351, 6.326, 8.63], [2.448, 8.462, 7.781], [2.838, 4.144, 5.941], [7.627, 9.33, 5.083], [5.653, 1.527, 7.53], [5.006, 0.833, 8.895], [7.677, 0.293, 5.777], [6.146, 0.677, 6.211], [2.411, 4.772, 12.65], [8.774, 6.884, 12.286], [4.023, 6.409, 10.245], [4.279, 7.332, 12.95], [7.079, 5.138, 5.883], [8.062, 9.168, 11.044], [1.261, 4.443, 6.191], [9.579, 3.787, 9.621], [0.442, 7.311, 6.131], [2.885, 10.414, 10.752], [1.574, 8.473, 6.397], [0.241, 3.421, 5.389], [9.214, 2.897, 5.706], [10.194, 3.984, 12.717], [8.537, 1.519, 5.047], [8.112, 7.9, 5.713], [5.745, 7.101, 8.471], [7.882, 7.853, 7.334], [10.353, 6.924, 7.582], [0.247, 6.168, 9.899], [1.65, 4.081, 10.146], [0.147, 7.521, 9.036], [9.31, 9.884, 10.26], [7.821, 7.461, 11.19], [0.568, 6.011, 14.129], [7.291, 6.694, 8.323], [4.309, 4.074, 6.619], [9.661, 8.787, 9.174], [1.521, 0.234, 11.701], [3.362, 9.729, 8.129], [4.557, 2.524, 6.932], [8.149, 4.062, 5.322], [8.451, 0.153, 7.195], [8.473, 1.536, 8.064], [0.102, 10.076, 11.237], [3.463, 0.394, 9.24], [7.405, 5.312, 7.475], [1.557, 8.3, 9.113], [3.285, 7.091, 7.695], [7.002, 2.208, 8.133], [9.685, 7.836, 5.279], [5.317, 8.018, 14.142], [0.972, 4.648, 13.458], [8.074, 6.735, 9.722], [4.99, 4.937, 12.169], [3.387, 4.314, 15.758], [2.878, 3.043, 14.969], [2.301, 2.663, 10.34], [8.961, 0.906, 9.596], [1.215, 1.834, 11.301], [4.376, 4.826, 8.054], [3.775, 3.914, 12.412], [6.239, 7.256, 11.368], [3.681, 2.887, 11.14], [0.392, 4.654, 9.303], [0.984, 4.418, 7.81], [2.556, 1.744, 9.027], [4.298, 8.036, 15.432], [9.368, 2.627, 7.304], [3.891, 2.863, 13.664], [7.318, 6.586, 5.149], [1.026, 5.926, 5.553], [5.529, 4.662, 5.694], [1.521, 9.876, 18.796], [3.898, 6.407, 21.131], [6.385, 1.161, 22.89], [3.898, 9.907, 21.133], [6.638, 2.891, 18.77], [6.427, 6.408, 20.933], [1.18, 6.403, 20.954], [7.801, 4.602, 18.955], [6.384, 4.659, 22.887], [3.586, 1.153, 22.951], [5.247, 1.105, 19.274], [8.825, 8.155, 22.953], [1.14, 4.654, 22.91], [6.385, 8.164, 22.883], [9.154, 2.9, 21.139], [8.028, 2.812, 17.183], [6.783, 9.884, 18.844], [4.124, 8.151, 17.482], [9.33, 8.215, 15.466], [0.099, 2.959, 17.305], [0.332, 10.046, 17.138], [6.427, 9.914, 20.929], [2.437, 6.404, 22.534], [5.485, 9.965, 17.249], [1.459, 6.424, 18.786], [9.214, 4.668, 17.44], [10.272, 1.152, 21.433], [9.263, 1.204, 17.576], [7.678, 9.905, 22.518], [2.885, 6.494, 17.289], [1.181, 9.905, 20.953], [2.545, 1.328, 18.73], [2.554, 4.49, 18.765], [2.436, 2.903, 22.533], [5.066, 2.865, 17.342], [10.269, 4.652, 21.436], [8.242, 9.944, 17.34], [7.678, 6.405, 22.52], [2.436, 9.904, 22.534], [9.154, 9.903, 21.137], [0.113, 8.235, 19.183], [2.62, 8.185, 19.049], [6.429, 2.903, 20.931], [1.255, 2.946, 18.902], [5.326, 8.194, 19.233], [7.786, 1.192, 19.088], [7.677, 2.902, 22.52], [3.585, 8.154, 22.95], [5.016, 4.657, 21.414], [4.148, 4.833, 17.554], [6.77, 6.424, 18.829], [1.182, 2.899, 20.951], [3.9, 2.906, 21.135], [9.335, 8.081, 17.442], [4.149, 1.003, 17.54], [7.867, 8.152, 19.042], [5.015, 8.158, 21.412], [5.017, 1.157, 21.413], [5.413, 6.391, 17.354], [1.141, 8.156, 22.911], [8.824, 4.652, 22.951], [5.3, 4.635, 19.293], [10.27, 8.155, 21.436], [0.116, 6.334, 17.337], [0.019, 1.13, 19.271], [9.705, 1.184, 15.395], [1.141, 1.156, 22.911], [8.827, 1.151, 22.952], [2.884, 1.575, 15.703], [9.155, 6.404, 21.141], [3.584, 4.656, 22.949], [2.915, 9.843, 17.177], [9.481, 2.688, 11.266], [1.083, 0.308, 15.327], [0.022, 4.658, 19.313], [1.788, 0.054, 13.275], [8.818, 6.582, 14.342], [4.039, 0.445, 13.67], [7.292, 9.368, 15.412], [2.577, 6.642, 14.93], [7.141, 0.066, 12.56], [5.681, 9.551, 13.763], [8.122, 6.43, 17.268], [9.17, 2.894, 14.393], [1.344, 3.332, 14.47], [6.678, 7.19, 14.4], [8.372, 1.9, 12.719], [8.864, 4.661, 15.349]]}, "structure_after_r2SCAN": {"cell_angstrom": [10.5, 10.5, 28.0], "elements": "Si Si Si O O Si O Si O O O O O Si O Si O Si O O O Si O O Si O O O O O Si Si Si O Si Si O Si O O O O Si O Si O O O O O Si Si O O O Si Si O O O Si O O Si O O O O O O O O Hf O O O Hf O O O O O O O O O O O Hf Hf O O O O Hf O Hf Hf Hf Hf Hf O O O O Hf O Hf O Hf Hf O O O O Hf O O Hf O Hf Hf Hf O O Hf Hf O Hf Hf O O O O Hf O O O O O O O O O In In O O In Na Na Na Na O O In O O O O", "tags": "1000001001111010101000100000111111001100000110100011111111101111011010001222122122122221111112211121212112121222112111222112211122122121112212211111111111111111", "positions_angstrom": [[4.906, 6.543, 11.641], [4.351, 6.326, 8.63], [2.448, 8.462, 7.781], [2.838, 4.144, 5.941], [7.627, 9.33, 5.083], [5.653, 1.527, 7.53], [5.016, 0.828, 8.896], [7.677, 0.293, 5.777], [6.146, 0.677, 6.211], [2.458, 4.82, 12.508], [8.895, 7.047, 12.191], [4.031, 6.434, 10.234], [4.391, 7.405, 12.899], [7.079, 5.138, 5.883], [8.028, 9.265, 10.976], [1.261, 4.443, 6.191], [9.561, 3.811, 9.599], [0.442, 7.311, 6.131], [2.908, 10.418, 10.724], [1.574, 8.473, 6.397], [0.241, 3.421, 5.389], [9.214, 2.897, 5.706], [10.204, 4.082, 12.65], [8.537, 1.519, 5.047], [8.112, 7.9, 5.713], [5.745, 7.101, 8.471], [7.882, 7.853, 7.334], [10.353, 6.924, 7.582], [0.263, 6.177, 9.898], [1.641, 4.075, 10.113], [0.14, 7.528, 9.042], [9.332, 9.926, 10.255], [7.858, 7.558, 11.144], [0.677, 6.164, 13.945], [7.291, 6.694, 8.323], [4.309, 4.074, 6.619], [9.687, 8.822, 9.17], [1.564, 0.258, 11.683], [3.362, 9.729, 8.129], [4.557, 2.524, 6.932], [8.149, 4.062, 5.322], [8.451, 0.153, 7.195], [8.473, 1.536, 8.064], [0.126, 10.128, 11.218], [3.462, 0.4, 9.227], [7.405, 5.312, 7.475], [1.558, 8.297, 9.107], [3.285, 7.091, 7.695], [7.002, 2.208, 8.133], [9.685, 7.836, 5.279], [5.483, 8.236, 13.982], [1.016, 4.749, 13.346], [8.115, 6.78, 9.689], [5.055, 4.969, 12.11], [3.459, 4.508, 15.539], [2.92, 3.191, 14.842], [2.327, 2.676, 10.298], [8.974, 0.939, 9.575], [1.278, 1.858, 11.295], [4.376, 4.826, 8.054], [3.819, 3.954, 12.307], [6.292, 7.263, 11.285], [3.746, 2.948, 11.011], [0.382, 4.666, 9.298], [0.984, 4.418, 7.81], [2.552, 1.738, 8.986], [4.409, 8.387, 15.221], [9.368, 2.627, 7.304], [3.924, 2.9, 13.547], [7.318, 6.586, 5.149], [1.026, 5.926, 5.553], [5.529, 4.662, 5.694], [1.594, 10.092, 18.634], [3.987, 6.646, 20.923], [6.474, 1.4, 22.682], [3.987, 10.145, 20.925], [6.691, 3.126, 18.552], [6.516, 6.646, 20.726], [1.269, 6.642, 20.746], [7.876, 4.83, 18.723], [6.473, 4.897, 22.68], [3.675, 1.392, 22.743], [5.331, 1.361, 19.08], [8.914, 8.394, 22.746], [1.229, 4.892, 22.703], [6.474, 8.402, 22.676], [9.243, 3.139, 20.931], [8.056, 3.019, 16.916], [6.833, 10.118, 18.622], [4.196, 8.395, 17.275], [9.605, 8.504, 15.264], [0.134, 3.177, 17.115], [0.341, 10.262, 17.028], [6.516, 10.153, 20.722], [2.526, 6.643, 22.326], [5.49, 10.229, 17.07], [1.545, 6.644, 18.578], [9.306, 4.919, 17.263], [10.361, 1.391, 21.226], [9.303, 1.423, 17.402], [7.767, 10.144, 22.31], [2.957, 6.733, 17.056], [1.27, 10.144, 20.745], [2.603, 1.537, 18.597], [2.619, 4.7, 18.513], [2.525, 3.142, 22.326], [5.114, 3.087, 17.139], [10.358, 4.891, 21.228], [8.253, 10.167, 17.093], [7.767, 6.644, 22.313], [2.526, 10.143, 22.326], [9.243, 10.142, 20.929], [0.185, 8.456, 18.985], [2.703, 8.408, 18.853], [6.518, 3.142, 20.723], [1.313, 3.165, 18.705], [5.409, 8.428, 19.012], [7.853, 1.432, 18.877], [7.766, 3.14, 22.312], [3.674, 8.393, 22.742], [5.105, 4.896, 21.207], [4.217, 5.068, 17.326], [6.84, 6.669, 18.61], [1.271, 3.137, 20.744], [3.989, 3.144, 20.927], [9.408, 8.346, 17.269], [4.18, 1.25, 17.389], [7.942, 8.398, 18.845], [5.104, 8.397, 21.204], [5.106, 1.395, 21.206], [5.481, 6.631, 17.129], [1.23, 8.394, 22.703], [8.913, 4.89, 22.744], [5.376, 4.876, 19.063], [10.359, 8.393, 21.228], [0.19, 6.562, 17.144], [0.08, 1.374, 19.078], [9.71, 1.329, 15.22], [1.23, 1.395, 22.703], [8.916, 1.39, 22.745], [2.892, 1.764, 15.624], [9.244, 6.643, 20.934], [3.673, 4.895, 22.741], [2.928, 10.064, 16.965], [9.484, 2.745, 11.272], [1.059, 0.377, 15.198], [0.108, 4.892, 19.103], [1.84, 0.056, 13.247], [8.996, 6.818, 14.25], [4.038, 0.292, 14.064], [7.777, 9.855, 14.82], [2.702, 6.871, 14.68], [6.684, 0.492, 11.9], [5.818, 9.719, 13.422], [8.206, 6.69, 17.048], [9.057, 3.063, 14.35], [1.39, 3.468, 14.361], [6.851, 7.443, 14.265], [8.253, 2.025, 12.663], [8.933, 4.895, 15.189]]}, "run_times": ["melt and quench of 2 cells with the learned potential PET-MAD, 64 runs (160 atoms): 1,886 to 6,805 s each on 4 vCPUs (AMD EPYC, Intel Xeon).", "r²SCAN relaxation, 128 runs (160 atoms): 115 to 591 s each on 16 vCPUs (AMD EPYC, Intel Xeon).", "HSE06 single point, 4 runs (160 atoms): 429 to 851 s each on 16 vCPUs (AMD EPYC, Intel Xeon)."]}